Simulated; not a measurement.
{"formula": "C16H15BrN2O2", "space_group": "Cc", "property": "effective masses", "method": {"name": "r²SCAN+rVV10 without spin–orbit coupling or phonons, as the bare bands' conductivity masses, averaged over each edge's carriers at 300 K", "program": "The DFT code and BoltzTraP2 26.3.1", "known_error": "We have no test on crystals of molecules, whose masses depend strongly on the functional, and whose real carriers often hop as small polarons."}, "notes": ["A carrier's mass is the harmonic mean over directions.", "The distance to the next band is the least at one k-point, among the states within 0.1 eV of the edge.", "Values are capped at 50 mₑ. A heavier mass is only rough, and the interpolation's noise can make it far too light.", "Coordinates of k are in the reciprocal axes of the conventional cell."], "caution": "The crystal's structure or ground state is in some doubt; see the notes after the results.", "structure": {"cell": {"a": 4.302, "b": 24.307, "c": 12.995, "beta": 97.42}, "sites": [["C", "4a", 0, 0.0015, 0], ["C", "4a", -0.0328, 0.349, 0.6636], ["C", "4a", -0.001, 0.0961, 0.9252], ["C", "4a", 0.1477, 0.462, 0.6528], ["C", "4a", 0.1436, 0.3688, 0.5833], ["C", "4a", 0.1918, 0.1306, 0.3126], ["C", "4a", 0.2406, 0.4836, 0.1505], ["C", "4a", 0.2317, 0.4244, 0.5784], ["C", "4a", 0.2291, 0.3319, 0.5104], ["C", "4a", 0.225, 0.1757, 0.4888], ["C", "4a", 0.4174, 0.4656, 0.0744], ["C", "4a", 0.4104, 0.4429, 0.5001], ["C", "4a", 0.3987, 0.3491, 0.4333], ["C", "4a", 0.4034, 0.1467, 0.4109], ["C", "4a", 0.4345, 0.1916, 0.5876], ["C", "4a", 0.4632, 0.0565, 0.2336], ["H", "4a", 0.0208, 0.3901, 0.9456], ["H", "4a", 0.039, 0.3449, 0.1276], ["H", "4a", 0.0854, 0.3257, 0.8895], ["H", "4a", 0.0317, 0.0977, 0.328], ["H", "4a", 0.139, 0.0139, 0.4422], ["H", "4a", 0.127, 0.2817, 0.0715], ["H", "4a", 0.0325, 0.1497, 0.5075], ["H", "4a", 0.0589, 0.1662, 0.2806], ["H", "4a", 0.1118, 0.2122, 0.4514], ["H", "4a", 0.1771, 0.4556, 0.2093], ["H", "4a", 0.1592, 0.2894, 0.5154], ["H", "4a", 0.2469, 0.0423, 0.8405], ["H", "4a", 0.2338, 0.1108, 0.8033], ["H", "4a", 0.3046, 0.2137, 0.6414], ["H", "4a", 0.4941, 0.4231, 0.0742], ["O", "4a", 0.3902, 0.0256, 0.3019], ["O", "4a", 0.3989, 0.1994, 0.1747], ["N", "4a", 0.1702, 0.0811, 0.8506], ["N", "4a", 0.3733, 0.1111, 0.2319], ["Br", "4a", -0.0052, 0.2035, 0.8341]], "relaxed_in": "r²SCAN+rVV10", "starting_structure": "a measured one from the Crystallography Open Database"}, "values": {"electron_mass_mₑ": 2.0, "electron_masses_by_direction_mₑ": {"at 3° from [10−1]": 0.83, "at 20° from the normal to the bc plane": 3.5, "along b": "over 50"}, "electron_density_of_states_mass_mₑ": 3.2, "effective_density_of_conduction_states_at_300_K_per_cm3": 1.5e+20, "conduction_bottom_at": "zone-boundary point k = (0.5, 0.5, 0)", "distance_to_the_next_conduction_band_eV": 0.21, "hole_mass_mₑ": 2.5, "hole_masses_by_direction_mₑ": {"at 10° from a": 1.0, "at 10° from the normal to the ab plane": 5.0, "along b": "over 50"}, "hole_density_of_states_mass_mₑ": 3.6, "effective_density_of_valence_states_at_300_K_per_cm3": 1.7e+20, "valence_top_at": "zone-boundary point k = (0.5, 0.5, 0)", "distance_to_the_next_valence_band_eV": 0.01}, "ground_state": {"method": "r²SCAN+rVV10", "program": "dft", "energy_above_hull_meV_per_atom": 175, "magnetic_order": "none"}, "notes_on_the_results": {"notes": ["Electrons, whose edge lies at the zone-boundary point k = (0.5, 0.5, 0): 0.83 mₑ at 3° from [10−1], 3.50 at 20° from the normal to the bc plane and 1300 along b, with a harmonic mean of 2.01. Their density-of-states mass, with all bands and valleys, is 3.23 mₑ. At the edge's own wavevector, the next band lies 0.41 eV higher. Among the states within 0.1 eV of the edge, that vertical distance falls to about 0.21 eV.", "Holes, whose edge lies at the zone-boundary point k = (0.5, 0.5, 0): 1.02 mₑ at 10° from a, 4.97 at 10° from the normal to the ab plane and 290 along b, with a harmonic mean of 2.53. Their density-of-states mass, with all bands and valleys, is 3.59 mₑ. At the edge's own wavevector, the next band lies 0.11 eV lower. Among the states within 0.1 eV of the edge, that vertical distance falls to about 0.01 eV.", "The remaining notes are on the crystal's structure and ground state.", "Its volume ends 7% smaller than in the measured structure from which it began. The calculation leaves out thermal and zero-point expansion.", "In our tests on crystals of molecules, so narrow a gap in r²SCAN+rVV10 was typically 25 to 40% narrower than HSE06's, which may itself be too narrow."]}, "run_times": {"this_property": ["r²SCAN+rVV10 single point with band energies, 6 runs (72 atoms, 20 k-points): from 8 s (bands at 2 k-points) to 2.7 min (bands at 320 k-points) on 16 vCPUs (AMD EPYC), summing to 7.7 min.", "BoltzTraP2, band interpolation and Boltzmann transport (72 atoms, 4 bands, 300 irreducible k-points): 4 s on 4 vCPUs (AMD EPYC).", "Together these used 2.1 vCPU-hours."]}}